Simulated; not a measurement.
{"formula": "K2ZnGeBr6", "space_group": "R3", "property": "orbital make-up of the electronic states", "method": {"name": "r²SCAN+rVV10, with Löwdin's projections of the states", "program": "our DFT code", "known_error": "In our tests on 61 crystals, our DFT code and VASP agreed within 0.05 eV on a centre and 1 point on a share nine times in ten, but another choice of orbitals often changes a share by 10 to 60% of itself, and typically moves a centre by 0.1 eV, or by 0.3 for an early metal's d and 0.7 for a metal's p."}, "notes": ["Our DFT code projects the states on free atoms' orbitals, made orthogonal by Löwdin's method, and our own script averages over energy, so counts and shares are approximate.", "A shell's centre is the mean energy of the middle 80% of its filled states, over all its element's atoms, and its marks are the means around their 10% and 90% points. Its count includes its share of the bonds, so a formally empty shell has one too.", "In our tests against measurement (in arXiv:1505.05245 and arXiv:2007.11150), r²SCAN put the d states of Zn and Cd 1.6 to 3.2 eV too high.", "Energies are from the valence-band top, and states are counted down to −17 eV. A shell may have gaps between its marks, so its centre is a mean and needn't be a level. Weight in a distant band can pull a mark far out, and the centre too.", "The shares of the highest filled and the lowest empty state are means over any states that are degenerate with them. Those within 0.3 eV can differ, since a flatter band nearby can outweigh that state.", "These states are calculated without spin–orbit coupling, which would split Br 4p.", "The remaining notes are on the crystal's structure and ground state.", "The gap of a halide in r²SCAN+rVV10 is typically 25 to 35% too narrow, by our tests."], "caution": "Some of these results are doubtful; see the notes after them.", "structure": {"cell": {"a": 7.551, "c": 20.482}, "sites": [["K", "3a", 0, 0, 0], ["K", "3a", 0, 0, 0.4882], ["Zn", "3a", 0, 0, 0.2316], ["Ge", "3a", 0, 0, 0.765], ["Br", "9b", 0.0697, 0.3325, 0.8807], ["Br", "9b", 0.0908, 0.7497, 0.3708]], "relaxed_in": "r²SCAN+rVV10", "starting_structure": "a calculated one from the Alexandria database"}, "values": {"filled_shells": {"K 3p": {"electrons_per_atom": 6.0, "centre_eV": -12.74, "lower_mark_eV": -12.8, "upper_mark_eV": -12.7}, "Zn 3d": {"electrons_per_atom": 10.0, "centre_eV": -6.48, "lower_mark_eV": -6.6, "upper_mark_eV": -6.0}, "Ge 4s": {"electrons_per_atom": 1.9, "centre_eV": -5.75, "lower_mark_eV": -9.5, "upper_mark_eV": -0.1}, "Ge 4p": {"electrons_per_atom": 1.7, "centre_eV": null, "lower_mark_eV": null, "upper_mark_eV": -1.0}, "Br 4p": {"electrons_per_atom": 5.5, "centre_eV": -2.03, "lower_mark_eV": -3.8, "upper_mark_eV": -1.1}}, "shares_within_0.3_eV_of_the_valence_band_top_percent": {"Br 4p": 66, "Ge 4s": 23, "Ge 4p": 9, "the rest": 2}, "shares_within_0.3_eV_of_the_conduction_band_bottom_percent": {"Ge 4p": 32, "Br 4p": 19, "Ge 4s": 1, "the rest": 47}, "shares_of_the_highest_filled_state_percent": {"Br 4p": 66, "Ge 4s": 24, "Ge 4p": 8, "the rest": 1}, "shares_of_the_lowest_empty_state_percent": {"Ge 4p": 31, "Br 4p": 19, "Ge 4s": 1, "the rest": 49}}, "ground_state": {"method": "r²SCAN+rVV10", "program": "our DFT code", "energy_above_hull_meV_per_atom": 60, "magnetic_order": "none"}, "notes_on_the_results": {"notes": ["Part of Ge 4p lies far down, among the s bands, which pull its lower mark down to −13.8 eV, and can pull its centre too, which comes out at −3.94 eV, so neither is given as a value.", "The highest energy at which K 3p holds most of the states is −12.68 eV, and the next band begins 5.35 eV above that.", "The rest of the states lies in shells that aren't named, such as most elements' outer s, or in no orbital, as between the atoms. At the conduction-band bottom it is so large that the named shells are a poor description. Most metals' empty p shells aren't projected on, so their neighbours' counts and shares take in part of that weight.", "The remaining notes are on the crystal's structure and ground state.", "The crystal's relaxation moved far from the starting structure."]}, "run_times": {"this_property": ["Our DFT code, r²SCAN+rVV10 single point with density of states (10 atoms, 4×4×4 k-mesh, 9×9×9 k-mesh for the density of states): 51 s on 16 vCPUs (Intel Xeon)."]}}